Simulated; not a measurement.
{"formula": "ScGeTe4", "space_group": "Cmc2_1", "property": "Bader charges", "method": {"name": "r²SCAN+rVV10, with Bader's analysis of the density", "program": "our DFT code", "known_error": "In our tests on over 100 crystals, our DFT code's and VASP's mean charges of an element differed by 0.01 e in the median, and by about 0.3 e at most, in perchlorates, where our DFT code's match a calculation with all the electrons."}, "notes": ["Sites are numbered by element in the order of the structure's list, and are given only where an element's atoms differ by 0.05 e or more.", "A Bader charge is not an oxidation state: in a salt it's usually smaller, and in an alloy it also counts how the atoms share the space.", "Our own script averages the atoms' charges, and gives any maximum of the density on a bond between two like atoms of a non-metal or metalloid to those atoms.", "Electrons between the atoms, as in an electride, count as an atom's unless the density has a maximum there.", "The values leave out spin–orbit coupling."], "values": {"mean_charges_e": {"Sc": 1.62, "Ge": 0.24, "Te": -0.46}, "charges_of_unlike_sites_e": {"Te1": -0.43, "Te2": -0.71, "Te3": -0.36, "Te4": -0.36}, "mean_basin_volumes_Å3": {"Sc": 11.7, "Ge": 20.6, "Te": 36.5}}, "structure": {"cell": {"a": 3.92, "b": 16.217, "c": 11.223}, "sites": [["Sc", "4a", 0, 0.158, 0], ["Ge", "4a", 0, 0.2724, 0.2126], ["Te", "4a", 0, 0.1163, 0.7419], ["Te", "4a", 0, 0.2145, 0.4358], ["Te", "4a", 0, 0.3994, 0.6977], ["Te", "4a", 0, 0.4813, 0.4872]], "relaxed_in": "r²SCAN+rVV10", "starting_structure": "a calculated one from the Alexandria database"}, "ground_state": {"method": "r²SCAN+rVV10", "program": "our DFT code", "energy_above_hull_meV_per_atom": 52, "magnetic_order": "none"}, "run_times": {"this_property": ["Our DFT code, r²SCAN+rVV10 single point with Bader charges (12 atoms, 270 k-points): 27 s on 16 vCPUs (AMD EPYC)."]}}